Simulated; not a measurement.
{"formula": "CdScPuO6", "space_group": "P-31c", "property": "magnetic ordering temperature, exchange couplings and magnons", "method": {"name": "r²SCAN+U (U = 1 eV on Pu) fit to collinear orders' energies, with a classical Monte Carlo", "program": "The DFT code and UppASD 6.0.2", "known_error": "Our tests had too few crystals with such spins to give its error."}, "notes": ["These values belong to the calculated collinear order, which may well not be the real one, and another order would have others.", "The couplings are from the energies of collinear orders, with the relaxed crystal held. 11 runs were made, in cells of up to 36 atoms. The k-meshes have 24 to 48 points.", "The Curie–Weiss temperature is much rougher than an ordering temperature, and can have the wrong sign where couplings compete.", "With the same couplings, quantum spins S would have mean-field and Curie–Weiss temperatures (S + 1)/S times as large as these classical ones.", "With a U the couplings and magnons may still be too strong. Classical spins order too low, which can hide that in the temperature.", "The remaining notes are on the crystal's structure and ground state.", "With spin–orbit coupling a gap in r²SCAN+U is usually too narrow, so it needn't be nearer the real one than the gap without.", "r²SCAN+U can choose the wrong magnetic order, or give one to a crystal that really has none."], "caution": "Some of these results are doubtful; see the notes after them.", "values": {"curie_temperature_K": null}, "structure": {"cell": {"a": 5.469, "c": 9.321}, "sites": [["Cd", "2b", 0, 0, 0], ["Sc", "2c", "1/3", "2/3", 0.25], ["Pu", "2d", "2/3", "1/3", 0.25], ["O", "12i", 0.0148, 0.365, 0.6368]], "relaxed_in": "r²SCAN+U (U = 1 eV on Pu)", "starting_structure": "a calculated one from the Alexandria database"}, "ground_state": {"method": "r²SCAN+U", "program": "dft", "energy_above_hull_meV_per_atom": 114, "magnetic_order": "ferromagnetic", "kind_of_order_is_decided_in_this_method": false}, "notes_on_the_results": {"notes": ["Because of the f moments of Pu, none of the figures below is given as a value.", "They are fitted to E = −Σ J e·e over pairs of unit vectors, so a positive J favours parallel spins. There are 4 couplings, out to 9.3 Å, which take in those of longer bonds. The fit misses the energies by 0.00 meV per spin, where those energies span 0.68 meV per spin. The spins are Pu 1.0 μB, by the orders' net moments. Spin–orbit coupling is left out, and the functional describes the f moments of Pu badly, so what follows may be far from the truth.", "The chief couplings in meV, each with the first atom's number of such neighbours: Pu–Pu +0.14 (6 at 5.47 Å), +0.03 (6 at 5.63 Å), 0.00 (6 at 7.85 Å), 0.00 (2 at 9.32 Å).", "All of one atom's couplings add up to: Pu +0.99 meV.", "In the model this order is stable against every small turn, so no spiral, canting or other order lies lower.", "In a classical Monte Carlo (UppASD) it orders at 2.8 K, against 3.8 K in mean field. The Curie–Weiss temperature is +3.8 K for these classical spins.", "Magnons, by UppASD's linear spin-wave theory without anisotropy: their band is 2.8 meV wide, and the stiffness D of ħω = Dq² is 8.0 meV Å², the geometric mean of three principal values that run from 3.0 to 13. That is an exchange stiffness A of 0.03 pJ/m.", "The remaining notes are on the crystal's structure and ground state.", "The ground state's moments on plutonium are the spins alone, without the orbital moments that spin–orbit coupling brings. The real moments on plutonium, and their order, may be quite different, or they may vanish.", "The magnetic order is undecided, since the lowest states are too close to rank with confidence.", "The gap depends on the order: in r²SCAN+U and on the same k-points, another state, with opposed spins and no net moment, has a gap that is 0.10 eV wider."]}, "run_times": {"this_property": ["r²SCAN+U single point, 2 runs (18 atoms, 48 k-points, spin-polarised): 41 to 65 s each on 4 vCPUs (Intel Xeon).", "r²SCAN+U single point, 9 runs (36 atoms, spin-polarised): from 30 s (48 k-points) to 86 s (24 k-points) on 16 vCPUs, summing to 7.9 min.", "UppASD, classical Heisenberg Monte Carlo temperature scan with the model's ground state and spin waves (2 spins and 20 couplings per cell, supercells of some thousands of spins): 20 s on 16 vCPUs (AMD EPYC).", "Together these used 2.3 vCPU-hours."]}}